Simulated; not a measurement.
{"formula": "CoPt4Cu2", "space_group": "Cmmm", "property": "relaxed structure and formation energy", "method": {"name": "r²SCAN", "program": "dft", "known_error": "On magnetic metals in our tests, it missed measured formation enthalpies by 0.08 eV per atom and volumes by 2% on average. Its competing phases and elements may have used any of our builds. Put on one zero, their energies agreed within 0.13 meV per atom in nine of ten, but about one magnetic run in fifty ended in another state."}, "notes": ["A learned potential took the relaxation's first steps, and DFT finished it. No distortion of lower symmetry was looked for, except any that an order of spins or orbitals brings, so the crystal may be unstable against one.", "The values with spin–orbit coupling rest on a further run, with no atom moved and the spins started along c. All the others leave it out.", "The hull is built from a list of measured and predicted phases of these elements, in the same method. Most of those were relaxed by a learned potential and then loosely by DFT, which in a few left the potential's cell as it was.", "In our tests the cohesive energies of 22 transition metals missed by 0.4 eV per atom on average, and a compound carries its elements' errors in proportion.", "The states at the Fermi level are averaged over about 0.1 eV.", "A label such as Pt1 counts that element's sites, in the structure's order.", "The formation energy is relative to ferromagnetic fcc Co (lower in r²SCAN than its usual form), fcc Pt and fcc Cu.", "Our list of phases has no other structure of this formula, so none was compared.", "r²SCAN puts the magnetic metals Cr, Fe and Co too low in energy beside many of their compounds, so one that has been made can seem unstable, most of all where that element is among its competing phases. In our tests, the formation energies of CoSb, Co₂P, Zr₂Co, HfCo₂, FeGe, FeSi and Cr₃Si lay about 0.1 to 0.2 eV per atom above measured ones, but those of Pt's alloys with Cr or Fe (CrPt₃, FePt, FePt₃ and Fe₃Pt) lay about as far below.", "r²SCAN can give a metal moments that are too large, or that the real one lacks, and can choose the wrong order."], "values": {"formation_energy_eV_per_atom": -0.079, "energy_above_hull_meV_per_atom": 92, "cohesive_energy_eV_per_atom": 5.11, "band_gap_eV": 0.0, "states_at_fermi_level_per_eV_per_atom": 0.69, "unenhanced_sommerfeld_coefficient_mJ_per_K2_per_mol_of_atoms": 1.62, "density_g_per_cm3": 16.59, "volume_Å3_per_atom": 13.82, "magnetic_order": "ferromagnetic", "kind_of_order_is_decided_in_this_method": true, "net_moment_μB_per_formula_unit": 2.83, "formation_energy_with_spin_orbit_eV_per_atom": -0.069, "band_gap_with_spin_orbit_eV": 0.0, "states_at_fermi_level_with_spin_orbit_per_eV_per_atom": 0.72, "dimensions_of_bonding": 3, "is_polar": false, "nearest_neighbours_Å": {"Cu–Cu": 2.37, "Pt–Cu": 2.6, "Co–Co": 2.68}, "neighbours": {"Co": "2 Co at 2.68 Å and 10 Pt (8 at 2.72 and 2 at 2.81 Å) [cuboctahedron]", "Pt1": "6 Cu (4 at 2.63 and 2 at 2.77 Å), 6 Pt (2 at 2.68 and 4 at 2.81 Å) and 1 Co at 2.81 Å", "Pt2": "1 Cu at 2.60 Å, 7 Pt (1 at 2.63, 2 at 2.68 and 4 at 2.81 Å) and 4 Co at 2.72 Å [cuboctahedron]", "Cu": "4 Cu (2 at 2.37 and 2 at 2.68 Å) and 7 Pt (1 at 2.60, 4 at 2.63 and 2 at 2.77 Å)"}, "lowest_mixture_of_other_formulas": [{"formula": "PtCu", "space_group": "R-3m", "share_of_atoms": 0.571, "formation_energy_eV_per_atom": -0.184, "structure_is_from": "the Materials Project"}, {"formula": "CoPt2", "space_group": "I4/mmm", "share_of_atoms": 0.429, "formation_energy_eV_per_atom": -0.152, "structure_is_from": "Alexandria"}], "energy_above_that_mixture_meV_per_atom": 92}, "structure": {"cell": {"a": 3.943, "b": 18.302, "c": 2.681}, "sites": [["Co", "2a", 0, 0, 0], ["Pt", "4i", 0, 0.1535, 0], ["Pt", "4j", 0, 0.4281, 0.5], ["Cu", "4j", 0, 0.2859, 0.5]], "relaxed_in": "r²SCAN", "before_relaxation": {"source": "a calculated one from the Alexandria database", "space_group": "Cmmm", "cell": {"a": 3.974, "b": 18.43, "c": 2.709}, "sites": [["Co", "2a", 0, 0, 0], ["Pt", "4i", 0, 0.1519, 0], ["Pt", "4j", 0, 0.4285, 0.5], ["Cu", "4j", 0, 0.2862, 0.5]]}}, "run_times": {"relaxation_and_ground_state": ["The learned potential PET-OMat, first guess at the structure, which DFT may not use (7 atoms): 8 s on 4 vCPUs (Intel Xeon).", "r²SCAN single point, 9 runs: from 8 s (7 atoms, 320 k-points, light settings) to 42 s (14 atoms, 160 k-points, spin-polarised, light settings) on 4 vCPUs (AMD EPYC), summing to 3.5 min.", "r²SCAN single point, 6 runs (spin-polarised): from 13 s (7 atoms, 896 k-points) to 61 s (28 atoms, 144 k-points, light settings) on 16 vCPUs (AMD EPYC), summing to 3.6 min.", "r²SCAN relaxation (7 atoms, 360 k-points, spin-polarised, 5 steps): 19 s on 16 vCPUs (Intel Xeon).", "r²SCAN single point (14 atoms, 160 k-points, spin-polarised, light settings): 32 s on 16 vCPUs (Intel Xeon).", "r²SCAN single point with band energies (7 atoms, 896 k-points, bands at 372 k-points, spin-polarised): 28 s on 16 vCPUs (AMD EPYC).", "r²SCAN single point with density of states (7 atoms, 297 k-points, 2,376-point k-mesh for the density of states, spin-polarised): 12 s on 16 vCPUs (AMD EPYC).", "r²SCAN+SOC single point with density of states (7 atoms, 297 k-points, 2,376-point k-mesh for the density of states): 60 s on 16 vCPUs (Intel Xeon).", "Together these used 1.9 vCPU-hours."]}}